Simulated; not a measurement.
{"formula": "La6HfO12", "space_group": "R-3", "property": "vacancy", "of": {"defect": "Hf vacancy", "charge": 0}, "method": {"name": "r²SCAN supercell, relaxed in a fixed cell", "program": "dft", "known_error": "In 25 pure metals the vacancy's energy was 0.3 eV from the measured one on average and up to 1.1 eV off; no alloy or metallic compound was checked, and of magnetic compounds only two oxides, whose O vacancies were 0.3 and 0.9 eV too high."}, "notes": ["It is in a ferromagnetic supercell of 57 atoms that repeats every 9.9 Å.", "In the compound the chemical potential of Hf is at most its element's, and wherever it is lower, the vacancy costs less by as much.", "The values leave out spin–orbit coupling.", "The remaining notes are on the crystal's structure and ground state.", "r²SCAN can give a metal moments that are too large, or that the real one lacks, and can choose the wrong order."], "caution": "Some of these results are doubtful; see the notes after them.", "structure": {"cell": {"a": 10.412, "c": 9.898}, "sites": [["La", "18f", 0.0568, 0.2631, 0.657], ["Hf", "3a", 0, 0, 0], ["O", "18f", 0.0427, 0.2278, 0.4029], ["O", "18f", 0.0408, 0.1935, 0.8939]], "relaxed_in": "r²SCAN", "starting_structure": "a calculated one from the Alexandria database"}, "values": {"formation_energy_with_its_atom_put_in_its_element_eV": 11.26, "the_same_with_no_atom_moved_eV": 18.31, "element_as": "hcp Hf (space group P6_3/mmc)", "change_of_net_moment_muB": null}, "ground_state": {"method": "r²SCAN", "program": "dft", "energy_above_hull_meV_per_atom": 96, "magnetic_order": "ferromagnetic"}, "notes_on_the_results": {"notes": ["Relaxing moves the nearest atoms: 6 O by 0.31 to 0.76 Å inwards. That counts only the distance from the site, and the whole move is up to 2.76 Å. The distances that shorten by 0.4 Å or more, to under 3.6 Å, are 4 O–O from 2.79 to 1.35 Å, 2 La–O from 4.98 to 3.23 Å, 2 O–O from 3.19 to 2.27 Å, 1 O–O from 4.24 to 2.45 Å, 1 O–O from 5.05 to 3.18 Å, 2 O–O from 4.24 to 3.57 Å and 3 more, which may include new bonds.", "It changes the crystal's net moment by −5.98 μB. The supercell loses most of its net moment, so a lone defect's effect on the moment may be very different.", "A learned potential (PET-OMat) gave DFT its first guess. It also pushed the atoms around this vacancy to look for other minima, and the lowest that it reached in that way led DFT to the form that counts. Such a search can miss a still lower one. Also relaxed: the same site from the undistorted crystal, 5.71 eV higher (its largest move is O's 0.33 Å). That comparison is only on the relaxation's coarser k-points.", "The remaining notes are on the crystal's structure and ground state.", "The ground state's Fermi level lies about 0.2 eV below a gap of about 4.5 eV, with 2 holes between them for every 19 atoms. The crystal's carriers and moments are those of holes in its anions' p bands. A functional without exact exchange spreads such holes too far, and so can a hybrid on the same symmetric structure. A real crystal would probably trap them, on single anions or in bonds between two, and not be a magnetic metal."]}, "run_times": {"this_property": ["The learned potential PET-OMat, relaxations of a supercell with a vacancy (56 atoms, 1 defect position): 32 s on 16 vCPUs (AMD EPYC).", "r²SCAN relaxation in a fixed cell, 3 runs (18 k-points, spin-polarised): from 54 s (56 atoms, 7 steps) to 2.5 min (57 atoms, 7 steps) on 16 vCPUs (AMD EPYC), summing to 5.6 min.", "r²SCAN single point, 2 runs (spin-polarised): 1.9 min (56 atoms, 18 k-points) and 2.8 min (19 atoms, 540 k-points) on 16 vCPUs (AMD EPYC).", "r²SCAN single point (19 atoms, 54 k-points, spin-polarised): 20 s on 4 vCPUs (AMD EPYC).", "r²SCAN single point, 2 runs (180 k-points, spin-polarised): 4.4 min (56 atoms) and 4.4 min (57 atoms) on 32 vCPUs (AMD EPYC).", "Together these used 7.6 vCPU-hours.", "Its runs, timed or not, include those on the perfect crystal, but not any shared ones behind its element's energy."]}}